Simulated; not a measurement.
{"material": "amorphous SiO₂/largely crystalline HfO₂ with an oxide layer of 50% Dy and 50% La, at 3.6×10¹⁴ cations/cm²", "family": "thinner and thicker dipole layers between amorphous silica and largely crystalline hafnia", "design": {"dopant": "La", "codopant": "Dy", "share": 50, "cations": 4}, "added_cations_1e14_per_cm2": {"Dy": 1.81, "La": 1.81}, "method": "Learned potentials made this structure. NEP89 quenched the two films, and PET-MAD relaxed them, and then, with every mass set to 25 u, melted the middle of the stack at 5000 K, held it at 3200 K for 4.5 ps, cooled it to 1400 K in 9 ps and then to 100 K, and relaxed it. r²SCAN in our DFT code at 500 eV (PAW, Γ point, dipole correction) then relaxed it for up to 12 steps, towards 0.12 eV/Å. Atoms tagged 0 stayed where the potentials put them, and those tagged 2 moved as one body. The undoped stacks' and crystalline oxides' values were calculated beforehand in our DFT code, with the same PAW files. A threshold shift is the vacuum step of a blank, which is the same stack with a layer of HfO₂, less this stack's. The learned potential is poor for open 4f shells, so it melted Y in place of Dy, and only the DFT relaxation tells the two apart. There Dy is trivalent, with its 4f electrons held in the core, so their levels are left out of the gap. The blank's layer has as many cations as this one. What HSE06 adds to the blank is taken from a blank with eight. No cell was tested for whether bonds still join the silica to the hafnia.", "check_against_measurements": "At this dose the method failed its check. With La, Al and Y, mean shifts from the blank were 0.165 V off, where predicting no shift gives 0.166, though the three came out in the measured order. From the stack with no layer, which wasn't the check's zero, they were 0.05 V off. The measured values were interpolated or scaled from other doses, and the other elements and quantities are unchecked at this one. Measured with Dy alone, in other stacks: about −0.25 V from a 1 nm cap, of which an unknown share reached the interface (Van Elshocht et al., Journal of Vacuum Science and Technology B 27, 209, 2009). Measured with La alone, in other stacks: −55 mV for each 10¹⁴/cm² (Suarez-Segovia et al., IEEE Electron Device Letters), and −0.35 V from a cap of unknown dose (Sato et al., VLSI Symposium 2008).", "limits": "There is no silicon channel, gate metal or fixed charge, and the layer was put at the interface by hand. The potentials have no explicit long-range electrostatics. PET-MAD's energies favour large dipoles more than r²SCAN's do, so it probably exaggerates differences between layers. The slab's free faces can set its gap. The melt's height is fixed by an assumed volume for each oxide, which the added thickness mostly repeats.", "note": "This is one small glass. Its step scatters from glass to glass by 0.6 to 1.2 V, depending on the layer, so only the mean of many is a prediction. A state's shares are as our DFT code divides it among the atoms, and another division would give other shares.", "caution": "Some of these results are doubtful; see the notes after them.", "zero_of_the_shifts": "The blank only adds HfO₂ to HfO₂, which should shift nothing, yet its vacuum step lies 0.21 ± 0.05 V from that of the stack with no layer, for an unknown cause. So the zero of these shifts is unsure by about that much, and those from the blank were mostly more negative than the measured ones.", "threshold_shift_of_all_cells_V": {"mean": -0.312, "standard_error": 0.072, "cells": 128, "mean_from_the_stack_with_no_layer": -0.099}, "r2SCAN": {"vacuum_step_hafnia_less_silica_eV": -0.842, "slab_gap_eV": 4.55, "highest_filled_state_shares": {"O": 0.95, "Si": 0.0, "Hf": 0.05, "La": 0.0, "Dy": 0.0}, "lowest_empty_state_shares": {"O": 0.42, "Si": 0.0, "Hf": 0.56, "La": 0.01, "Dy": 0.01}, "threshold_shift_V": -0.753, "largest_force_left_eV_per_angstrom": 0.073, "dopants": {"Dy": {"effective_coordination_number": 4.69, "oxygen_bond_angstrom": 2.208, "share_of_its_oxygens_on_Si": 0.6, "share_of_its_oxygens_on_Hf": 0.8}, "La": {"effective_coordination_number": 6.02, "oxygen_bond_angstrom": 2.383, "share_of_its_oxygens_on_Si": 0.5, "share_of_its_oxygens_on_Hf": 0.58}}, "Si_O_Si_bridges": 41, "oxygens_on_one_Si": 14, "O_O_bonds": 0}, "structure_from_the_learned_potentials": {"cell_angstrom": [10.5, 10.5, 28.0], "elements": "O O Si O O O O O O Si Si O Si Si Si O O O Si O O O Si O O O Si Si O O Si O O O Si O Si O O Si O O O O O Si O Si O Si Si O O Si Si Si O O O O O Si O O O O Si Si O O O O Hf O O Hf Hf O O Hf O O O Hf O O O O O O O O O Hf O O O Hf Hf O O Hf O Hf O O Hf O Hf O Hf O O O Hf O Hf Hf O O O O O Hf Hf O Hf Hf Hf Hf O O O O O O Hf O O O O Hf O O O La O O O Dy O O Dy La", "tags": "0111101110000010111110111110000101101110001000100110001101101110110101012112212111112221121122221122211112222121211112222211211211111122112222221111111111", "positions_angstrom": [[4.499, 5.243, 8.177], [1.87, 2.654, 9.925], [5.427, 4.081, 13.343], [6.979, 9.056, 13.011], [4.468, 8.54, 12.381], [5.368, 9.921, 8.007], [6.09, 5.202, 12.399], [6.22, 8.867, 10.498], [10.5, 5.714, 10.486], [0.792, 3.009, 8.828], [7.914, 2.068, 6.553], [8.447, 5.785, 8.687], [2.76, 0.124, 5.813], [0.438, 2.083, 6.043], [9.269, 4.869, 9.845], [2.792, 8.955, 5.4], [1.356, 5.265, 12.724], [7.822, 7.067, 11.532], [1.466, 5.962, 11.156], [8.19, 4.548, 11.0], [1.682, 7.498, 11.398], [0.823, 3.657, 5.658], [4.701, 8.33, 10.759], [6.033, 1.429, 9.983], [9.204, 3.519, 15.268], [0.299, 2.556, 16.889], [2.204, 1.823, 11.278], [3.788, 9.513, 8.201], [1.086, 4.467, 8.109], [6.609, 2.054, 5.548], [2.963, 7.455, 6.23], [4.709, 6.743, 10.339], [4.731, 3.863, 5.923], [8.803, 9.459, 11.108], [4.202, 5.295, 9.781], [4.02, 1.155, 5.394], [2.277, 4.073, 13.436], [8.359, 5.404, 13.516], [3.796, 1.557, 11.21], [8.201, 5.135, 7.23], [9.337, 1.757, 5.8], [6.716, 5.608, 6.661], [1.33, 0.528, 11.338], [8.079, 3.522, 7.257], [2.84, 0.066, 7.432], [6.01, 0.874, 8.423], [2.656, 5.237, 10.322], [5.057, 2.26, 6.081], [9.622, 5.495, 6.459], [9.883, 2.072, 15.556], [5.143, 2.407, 10.952], [3.342, 8.028, 7.708], [1.396, 0.926, 5.353], [5.08, 5.308, 6.648], [0.945, 0.009, 14.924], [7.624, 5.582, 12.09], [7.493, 1.018, 7.744], [1.966, 2.739, 12.611], [3.841, 4.371, 13.371], [1.676, 6.366, 6.247], [3.71, 9.265, 9.84], [5.551, 8.541, 13.633], [9.825, 3.376, 9.467], [4.261, 6.503, 5.85], [4.882, 3.899, 10.338], [0.018, 9.32, 14.385], [0.707, 5.04, 6.597], [7.496, 8.676, 11.49], [0.707, 1.94, 7.625], [1.746, 4.098, 14.967], [5.08, 1.998, 7.694], [5.216, 9.502, 14.897], [9.012, 4.735, 21.108], [5.437, 2.292, 18.709], [7.24, 2.653, 17.126], [3.76, 2.148, 22.214], [7.26, 2.149, 22.216], [2.0, 4.999, 18.882], [5.509, 6.098, 22.589], [0.218, 1.062, 18.461], [0.215, 5.068, 16.984], [3.725, 7.753, 16.982], [5.506, 7.567, 18.822], [7.139, 6.078, 15.173], [0.256, 8.872, 20.832], [9.013, 3.293, 22.638], [3.76, 8.871, 20.829], [5.974, 4.164, 14.881], [6.936, 10.265, 16.993], [3.764, 6.149, 20.63], [0.936, 10.443, 16.602], [9.105, 2.323, 18.833], [7.254, 8.87, 20.831], [9.004, 9.984, 21.115], [7.258, 6.151, 20.63], [9.005, 0.849, 22.588], [0.6, 7.781, 16.904], [0.245, 6.502, 18.493], [5.508, 9.988, 21.118], [7.264, 3.621, 20.822], [2.009, 3.291, 22.632], [8.945, 3.77, 17.473], [5.674, 2.643, 12.539], [2.068, 3.833, 17.169], [8.981, 5.069, 18.996], [0.26, 6.152, 20.629], [5.512, 4.737, 21.107], [5.509, 0.852, 22.595], [0.257, 7.394, 22.218], [5.435, 10.24, 18.998], [3.758, 7.395, 22.218], [5.742, 7.066, 14.235], [9.004, 8.539, 22.643], [5.523, 4.991, 18.923], [7.251, 6.514, 18.548], [9.103, 10.304, 18.864], [7.326, 1.07, 18.451], [0.258, 2.148, 22.212], [2.008, 6.096, 22.585], [3.762, 3.62, 20.82], [2.008, 0.849, 22.585], [0.256, 0.9, 20.629], [3.778, 10.344, 16.988], [5.504, 3.734, 17.252], [7.255, 7.395, 22.219], [3.878, 2.471, 16.615], [3.781, 6.364, 18.54], [2.008, 9.983, 21.113], [5.434, 8.974, 17.281], [2.141, 8.888, 17.461], [3.784, 4.985, 17.022], [8.96, 6.843, 15.417], [1.951, 10.266, 18.983], [2.444, 10.477, 14.377], [3.766, 0.9, 20.631], [2.008, 8.538, 22.641], [3.78, 1.186, 18.546], [7.268, 5.101, 17.006], [7.256, 0.901, 20.632], [0.26, 3.621, 20.818], [5.505, 8.542, 22.647], [2.012, 4.735, 21.107], [9.008, 6.098, 22.587], [5.511, 3.295, 22.633], [8.968, 7.533, 18.482], [8.978, 8.984, 16.443], [9.032, 0.942, 16.269], [6.841, 7.582, 16.678], [2.053, 7.525, 18.952], [4.181, 0.855, 15.043], [2.066, 2.306, 18.558], [0.326, 1.456, 14.422], [10.318, 5.395, 14.689], [0.356, 9.214, 11.984]]}, "structure_after_r2SCAN": {"cell_angstrom": [10.5, 10.5, 28.0], "elements": "O O Si O O O O O O Si Si O Si Si Si O O O Si O O O Si O O O Si Si O O Si O O O Si O Si O O Si O O O O O Si O Si O Si Si O O Si Si Si O O O O O Si O O O O Si Si O O O O Hf O O Hf Hf O O Hf O O O Hf O O O O O O O O O Hf O O O Hf Hf O O Hf O Hf O O Hf O Hf O Hf O O O Hf O Hf Hf O O O O O Hf Hf O Hf Hf Hf Hf O O O O O O Hf O O O O Hf O O O La O O O Dy O O Dy La", "tags": "0111101110000010111110111110000101101110001000100110001101101110110101012112212111112221121122221122211112222121211112222211211211111122112222221111111111", "positions_angstrom": [[4.499, 5.243, 8.177], [1.876, 2.671, 9.921], [5.373, 4.135, 13.263], [6.957, 9.111, 12.824], [4.423, 8.591, 12.3], [5.368, 9.921, 8.007], [6.072, 5.203, 12.294], [6.147, 8.81, 10.357], [10.462, 5.752, 10.436], [0.792, 3.009, 8.828], [7.914, 2.068, 6.553], [8.447, 5.785, 8.687], [2.76, 0.124, 5.813], [0.438, 2.083, 6.043], [9.26, 4.856, 9.824], [2.792, 8.955, 5.4], [1.291, 5.201, 12.613], [7.789, 7.059, 11.409], [1.433, 5.965, 11.097], [8.164, 4.508, 10.947], [1.677, 7.488, 11.385], [0.823, 3.657, 5.658], [4.634, 8.315, 10.702], [6.054, 1.438, 9.978], [9.198, 3.579, 15.104], [0.302, 2.612, 16.713], [2.214, 1.79, 11.239], [3.788, 9.513, 8.201], [1.086, 4.467, 8.109], [6.609, 2.054, 5.548], [2.963, 7.455, 6.23], [4.635, 6.722, 10.336], [4.731, 3.863, 5.923], [8.727, 9.429, 10.84], [4.154, 5.276, 9.765], [4.02, 1.155, 5.394], [2.281, 4.095, 13.35], [8.355, 5.45, 13.406], [3.79, 1.451, 11.101], [8.201, 5.135, 7.23], [9.337, 1.757, 5.8], [6.716, 5.608, 6.661], [1.255, 0.559, 11.289], [8.079, 3.522, 7.257], [2.84, 0.066, 7.432], [6.01, 0.874, 8.423], [2.598, 5.228, 10.252], [5.057, 2.26, 6.081], [9.622, 5.495, 6.459], [9.869, 2.132, 15.399], [5.098, 2.381, 10.919], [3.342, 8.028, 7.708], [1.396, 0.926, 5.353], [5.08, 5.308, 6.648], [0.881, 0.031, 14.717], [7.602, 5.583, 11.995], [7.493, 1.018, 7.744], [2.122, 2.685, 12.608], [3.811, 4.538, 13.271], [1.676, 6.366, 6.247], [3.641, 9.273, 9.817], [5.547, 8.611, 13.498], [9.83, 3.368, 9.461], [4.261, 6.503, 5.85], [4.808, 3.868, 10.317], [-0.078, 9.375, 14.162], [0.707, 5.04, 6.597], [7.443, 8.66, 11.312], [0.707, 1.94, 7.625], [1.734, 4.121, 14.862], [5.08, 1.998, 7.694], [5.215, 9.595, 14.738], [8.981, 4.82, 20.914], [5.396, 2.367, 18.518], [7.216, 2.729, 16.959], [3.73, 2.234, 22.019], [7.23, 2.235, 22.021], [1.965, 5.084, 18.704], [5.479, 6.183, 22.394], [0.182, 1.121, 18.266], [0.186, 5.12, 16.816], [3.705, 7.819, 16.789], [5.476, 7.652, 18.644], [7.135, 6.15, 15.042], [0.226, 8.957, 20.638], [8.982, 3.378, 22.443], [3.729, 8.956, 20.635], [5.934, 4.229, 14.784], [6.91, 10.337, 16.813], [3.733, 6.235, 20.436], [0.88, 10.468, 16.393], [9.093, 2.402, 18.664], [7.224, 8.955, 20.636], [8.974, 10.069, 20.921], [7.227, 6.236, 20.436], [8.975, 0.935, 22.394], [0.59, 7.818, 16.701], [0.224, 6.573, 18.305], [5.477, 10.073, 20.924], [7.234, 3.706, 20.628], [1.978, 3.376, 22.437], [8.917, 3.835, 17.308], [5.542, 2.648, 12.527], [2.046, 3.888, 17.017], [8.956, 5.149, 18.812], [0.23, 6.237, 20.434], [5.482, 4.823, 20.912], [5.478, 0.938, 22.4], [0.226, 7.48, 22.024], [5.39, 10.318, 18.802], [3.728, 7.481, 22.024], [5.753, 7.136, 14.084], [8.974, 8.624, 22.448], [5.502, 5.077, 18.734], [7.225, 6.597, 18.371], [9.07, 10.372, 18.685], [7.305, 1.145, 18.254], [0.228, 2.233, 22.018], [1.977, 6.181, 22.39], [3.732, 3.705, 20.626], [1.978, 0.934, 22.391], [0.226, 0.986, 20.434], [3.741, 10.412, 16.78], [5.474, 3.801, 17.072], [7.224, 7.48, 22.025], [3.84, 2.523, 16.425], [3.759, 6.444, 18.35], [1.977, 10.068, 20.919], [5.406, 9.052, 17.1], [2.114, 8.944, 17.259], [3.754, 5.047, 16.854], [8.946, 6.906, 15.277], [1.921, 10.333, 18.779], [2.388, 10.45, 14.21], [3.735, 0.986, 20.437], [1.977, 8.624, 22.447], [3.748, 1.25, 18.348], [7.256, 5.168, 16.848], [7.225, 0.986, 20.437], [0.23, 3.706, 20.624], [5.475, 8.627, 22.453], [1.981, 4.82, 20.912], [8.978, 6.183, 22.392], [5.48, 3.38, 22.439], [8.948, 7.609, 18.3], [8.953, 9.047, 16.288], [9.023, 1.034, 16.171], [6.819, 7.656, 16.511], [2.03, 7.607, 18.763], [4.098, 0.913, 14.834], [2.041, 2.374, 18.397], [0.279, 1.494, 14.252], [10.31, 5.448, 14.569], [0.246, 9.206, 11.774]]}, "notes_on_the_results": {"known_limit": "Where our DFT code holds a lanthanide's 4f shell in the core, it uses pslibrary's PAW files with an added f projector. That projector was set by agreement with VASP, so a repeat in VASP isn't wholly independent. "}, "run_times": ["melt and quench of 2 cells with the learned potential PET-MAD, 64 runs (154 atoms): 1,974 to 5,751 s each on 4 vCPUs (AMD EPYC, Intel Xeon).", "r²SCAN relaxation in our DFT code, 128 runs (154 atoms): 101 to 719 s each on 16 vCPUs (AMD EPYC, Intel Xeon).", "HSE06 single point in our DFT code, 4 runs (154 atoms): 476 to 935 s each on 16 vCPUs (AMD EPYC, Intel Xeon)."]}